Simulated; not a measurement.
{"series": "OH replaced by X (5.2 per nm², or 2/3 for each (1×1) cell of the unreconstructed face), on Si(111), with one OH on each top Si atom", "what_changes": "the halogen X", "about": "These values are gathered from the members' own records, and the series may have further members that aren't given here. A pair of members is compared in the methods that have both. The methods disagree on it if two put it in opposite orders, each by more than any stated margin, and it's otherwise too close to tell if one is within that margin. Signs are counted likewise. A percentage is null where the mean size is within the margin. Agreement between methods doesn't show that they're right.", "quantities": [{"quantity": "the mean energy of OH(surface) + HX(g) → X(surface) + H₂O(g), in eV", "methods_and_checks": ["r²SCAN+rVV10, on the lowest structures that a search on learned potentials and DFT's relaxations found. A mean or a change counts from the starting surface. RPBE, rev-vdW-DF2 and HSE06 are single points on the r²SCAN+rVV10 structures and lattice, and of those only rev-vdW-DF2 has dispersion. The cell keeps the untreated lattice, so a modified layer can be strained. Energies have no zero-point, thermal or spin–orbit terms, and none is a barrier. Against measurements, r²SCAN+rVV10 overbound atoms on metals by a mean 12% of their bonds (28% for halogens), where RPBE erred by 5%, and its shifts of levels were off by 38%. Both missed our marks. No binding energy was checked on a semiconductor."], "members": [{"member": "F", "note": "The added atoms lie on the surface, and break none of its back bonds.", "r²SCAN+rVV10": -0.32, "RPBE": -0.37, "rev-vdW-DF2": -0.29, "HSE06": -0.33}, {"member": "Cl", "note": "The added atoms lie on the surface, and break none of its back bonds.", "r²SCAN+rVV10": -0.16, "RPBE": -0.11, "rev-vdW-DF2": -0.17, "HSE06": -0.13}], "agreement": {"margin": 0.03, "all methods": {"on_each_member's_sign": {"agree": 2, "disagree": 0}, "on_each_pair's_order": {"agree": 1, "disagree": 0}}, "RPBE against r²SCAN+rVV10": {"on_each_member's_sign": {"agree": 2, "disagree": 0}, "on_each_pair's_order": {"agree": 1, "disagree": 0}, "mean_difference": 0.0, "mean_absolute_difference_as_percent_of_the_mean_size": 20.8, "mean_absolute_difference_in_changes_between_members_as_percent_of_their_mean_size": 62.5}, "rev-vdW-DF2 against r²SCAN+rVV10": {"on_each_member's_sign": {"agree": 2, "disagree": 0}, "on_each_pair's_order": {"agree": 1, "disagree": 0}, "mean_difference": 0.01, "mean_absolute_difference_as_percent_of_the_mean_size": 8.3, "mean_absolute_difference_in_changes_between_members_as_percent_of_their_mean_size": 25.0}, "HSE06 against r²SCAN+rVV10": {"on_each_member's_sign": {"agree": 2, "disagree": 0}, "on_each_pair's_order": {"agree": 1, "disagree": 0}, "mean_difference": 0.01, "mean_absolute_difference_as_percent_of_the_mean_size": 8.3, "mean_absolute_difference_in_changes_between_members_as_percent_of_their_mean_size": 25.0}}}, {"quantity": "the rise of the vacuum level over the slab's inside, in eV", "methods_and_checks": ["r²SCAN+rVV10, on the lowest structures that a search on learned potentials and DFT's relaxations found. A mean or a change counts from the starting surface. RPBE, rev-vdW-DF2 and HSE06 are single points on the r²SCAN+rVV10 structures and lattice, and of those only rev-vdW-DF2 has dispersion. The cell keeps the untreated lattice, so a modified layer can be strained. Energies have no zero-point, thermal or spin–orbit terms, and none is a barrier. Against measurements, r²SCAN+rVV10 overbound atoms on metals by a mean 12% of their bonds (28% for halogens), where RPBE erred by 5%, and its shifts of levels were off by 38%. Both missed our marks. No binding energy was checked on a semiconductor."], "members": [{"member": "F", "r²SCAN+rVV10": 1.34, "RPBE": 1.28, "rev-vdW-DF2": 1.28, "HSE06": 1.36}, {"member": "Cl", "r²SCAN+rVV10": 1.09, "RPBE": 1.05, "rev-vdW-DF2": 1.03, "HSE06": 1.09}], "agreement": {"margin": 0.03, "all methods": {"on_each_member's_sign": {"agree": 2, "disagree": 0}, "on_each_pair's_order": {"agree": 1, "disagree": 0}}, "RPBE against r²SCAN+rVV10": {"on_each_member's_sign": {"agree": 2, "disagree": 0}, "on_each_pair's_order": {"agree": 1, "disagree": 0}, "mean_difference": -0.05, "mean_absolute_difference_as_percent_of_the_mean_size": 4.1, "mean_absolute_difference_in_changes_between_members_as_percent_of_their_mean_size": 8.0}, "rev-vdW-DF2 against r²SCAN+rVV10": {"on_each_member's_sign": {"agree": 2, "disagree": 0}, "on_each_pair's_order": {"agree": 1, "disagree": 0}, "mean_difference": -0.06, "mean_absolute_difference_as_percent_of_the_mean_size": 4.9, "mean_absolute_difference_in_changes_between_members_as_percent_of_their_mean_size": 0.0}, "HSE06 against r²SCAN+rVV10": {"on_each_member's_sign": {"agree": 2, "disagree": 0}, "on_each_pair's_order": {"agree": 1, "disagree": 0}, "mean_difference": 0.01, "mean_absolute_difference_as_percent_of_the_mean_size": 0.8, "mean_absolute_difference_in_changes_between_members_as_percent_of_their_mean_size": 8.0}}}, {"quantity": "the energy to take off SiX(g), in eV", "methods_and_checks": ["r²SCAN+rVV10. Each value is one local removal from the lowest structure that a search found, with ligands from within 5 Å. What stays behind was only relaxed, so a value is an upper bound, and can jump by several eV between members with the atom that was within reach and how well its hole heals. All the methods share those structures, so their agreement doesn't make such a jump a trend in etching. None has been checked against a measurement. RPBE, rev-vdW-DF2 and HSE06 are single points on the r²SCAN+rVV10 structures and lattice, and of those only rev-vdW-DF2 has dispersion. The cell keeps the untreated lattice, so a modified layer can be strained. Energies have no zero-point, thermal or spin–orbit terms, and none is a barrier."], "members": [{"member": "F", "note": "Bonds cut: 3 Si–Si. It had 1 of its 1 ligand already. For this product no atom was tried with its neighbours' ligands, which could cost less. Its own record lists a doubt.", "r²SCAN+rVV10": 6.12, "RPBE": 4.99, "rev-vdW-DF2": 5.46, "HSE06": 6.05}, {"member": "Cl", "note": "Bonds cut: 3 Si–Si. It had 1 of its 1 ligand already. For this product no atom was tried with its neighbours' ligands, which could cost less. Its own record lists a doubt.", "r²SCAN+rVV10": 6.25, "RPBE": 4.91, "rev-vdW-DF2": 5.64, "HSE06": 6.06}], "agreement": {"margin": 0.03, "all methods": {"on_each_member's_sign": {"agree": 2, "disagree": 0}, "on_each_pair's_order": {"agree": 0, "disagree": 1}}, "RPBE against r²SCAN+rVV10": {"on_each_member's_sign": {"agree": 2, "disagree": 0}, "on_each_pair's_order": {"agree": 0, "disagree": 1}, "mean_difference": -1.23, "mean_absolute_difference_as_percent_of_the_mean_size": 20.0, "mean_absolute_difference_in_changes_between_members_as_percent_of_their_mean_size": 161.5}, "rev-vdW-DF2 against r²SCAN+rVV10": {"on_each_member's_sign": {"agree": 2, "disagree": 0}, "on_each_pair's_order": {"agree": 1, "disagree": 0}, "mean_difference": -0.635, "mean_absolute_difference_as_percent_of_the_mean_size": 10.3, "mean_absolute_difference_in_changes_between_members_as_percent_of_their_mean_size": 38.5}, "HSE06 against r²SCAN+rVV10": {"on_each_member's_sign": {"agree": 2, "disagree": 0}, "on_each_pair's_order": {"agree": 0, "disagree": 0, "too_close_to_tell": 1}, "mean_difference": -0.13, "mean_absolute_difference_as_percent_of_the_mean_size": 2.1, "mean_absolute_difference_in_changes_between_members_as_percent_of_their_mean_size": 92.3}}}, {"quantity": "the energy to take off SiX₂(g), in eV", "methods_and_checks": ["r²SCAN+rVV10. Each value is one local removal from the lowest structure that a search found, with ligands from within 5 Å. What stays behind was only relaxed, so a value is an upper bound, and can jump by several eV between members with the atom that was within reach and how well its hole heals. All the methods share those structures, so their agreement doesn't make such a jump a trend in etching. None has been checked against a measurement. RPBE, rev-vdW-DF2 and HSE06 are single points on the r²SCAN+rVV10 structures and lattice, and of those only rev-vdW-DF2 has dispersion. The cell keeps the untreated lattice, so a modified layer can be strained. Energies have no zero-point, thermal or spin–orbit terms, and none is a barrier."], "members": [{"member": "F", "note": "Bonds cut: 3 Si–Si and 1 Si–F. It had 1 of its 2 ligands, and took 1 from other atoms. Its own record lists a doubt.", "r²SCAN+rVV10": 5.24, "RPBE": 4.07, "rev-vdW-DF2": 4.56, "HSE06": 5.17}, {"member": "Cl", "note": "Bonds cut: 3 Si–Si and 1 Si–Cl. It had 1 of its 2 ligands, and took 1 from other atoms. Its own record lists a doubt.", "r²SCAN+rVV10": 5.94, "RPBE": 4.24, "rev-vdW-DF2": 5.14, "HSE06": 5.61}], "agreement": {"margin": 0.03, "all methods": {"on_each_member's_sign": {"agree": 2, "disagree": 0}, "on_each_pair's_order": {"agree": 1, "disagree": 0}}, "RPBE against r²SCAN+rVV10": {"on_each_member's_sign": {"agree": 2, "disagree": 0}, "on_each_pair's_order": {"agree": 1, "disagree": 0}, "mean_difference": -1.44, "mean_absolute_difference_as_percent_of_the_mean_size": 25.7, "mean_absolute_difference_in_changes_between_members_as_percent_of_their_mean_size": 75.7}, "rev-vdW-DF2 against r²SCAN+rVV10": {"on_each_member's_sign": {"agree": 2, "disagree": 0}, "on_each_pair's_order": {"agree": 1, "disagree": 0}, "mean_difference": -0.74, "mean_absolute_difference_as_percent_of_the_mean_size": 13.2, "mean_absolute_difference_in_changes_between_members_as_percent_of_their_mean_size": 17.1}, "HSE06 against r²SCAN+rVV10": {"on_each_member's_sign": {"agree": 2, "disagree": 0}, "on_each_pair's_order": {"agree": 1, "disagree": 0}, "mean_difference": -0.2, "mean_absolute_difference_as_percent_of_the_mean_size": 3.6, "mean_absolute_difference_in_changes_between_members_as_percent_of_their_mean_size": 37.1}}}, {"quantity": "the energy to take off SiX₄(g), in eV", "methods_and_checks": ["r²SCAN+rVV10. Each value is one local removal from the lowest structure that a search found, with ligands from within 5 Å. What stays behind was only relaxed, so a value is an upper bound, and can jump by several eV between members with the atom that was within reach and how well its hole heals. All the methods share those structures, so their agreement doesn't make such a jump a trend in etching. None has been checked against a measurement. RPBE, rev-vdW-DF2 and HSE06 are single points on the r²SCAN+rVV10 structures and lattice, and of those only rev-vdW-DF2 has dispersion. The cell keeps the untreated lattice, so a modified layer can be strained. Energies have no zero-point, thermal or spin–orbit terms, and none is a barrier."], "members": [{"member": "F", "note": "Bonds cut: 3 Si–F and 3 Si–Si. It had 1 of its 4 ligands, and took 3 from other atoms. Its own record lists a doubt.", "r²SCAN+rVV10": 4.95, "RPBE": 4.07, "rev-vdW-DF2": 4.64, "HSE06": 5.02}, {"member": "Cl", "note": "Bonds cut: 3 Si–Cl and 3 Si–Si. It had 1 of its 4 ligands, and took 3 from other atoms. Its own record lists a doubt.", "r²SCAN+rVV10": 6.47, "RPBE": 4.78, "rev-vdW-DF2": 6.1, "HSE06": 6.13}], "agreement": {"margin": 0.03, "all methods": {"on_each_member's_sign": {"agree": 2, "disagree": 0}, "on_each_pair's_order": {"agree": 1, "disagree": 0}}, "RPBE against r²SCAN+rVV10": {"on_each_member's_sign": {"agree": 2, "disagree": 0}, "on_each_pair's_order": {"agree": 1, "disagree": 0}, "mean_difference": -1.28, "mean_absolute_difference_as_percent_of_the_mean_size": 22.5, "mean_absolute_difference_in_changes_between_members_as_percent_of_their_mean_size": 53.3}, "rev-vdW-DF2 against r²SCAN+rVV10": {"on_each_member's_sign": {"agree": 2, "disagree": 0}, "on_each_pair's_order": {"agree": 1, "disagree": 0}, "mean_difference": -0.34, "mean_absolute_difference_as_percent_of_the_mean_size": 6.0, "mean_absolute_difference_in_changes_between_members_as_percent_of_their_mean_size": 3.9}, "HSE06 against r²SCAN+rVV10": {"on_each_member's_sign": {"agree": 2, "disagree": 0}, "on_each_pair's_order": {"agree": 1, "disagree": 0}, "mean_difference": -0.135, "mean_absolute_difference_as_percent_of_the_mean_size": 3.6, "mean_absolute_difference_in_changes_between_members_as_percent_of_their_mean_size": 27.0}}}]}